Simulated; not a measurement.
{"step": "CH3* → CH2* + H*", "covered_by": "CH3*, 6 in the cell, or 4.8 a nm²", "face": "tetragonal WSi₂(112)", "about": "Part of a network of reactions for the thermal atomic layer deposition of WSi2 on itself. The slab was cut from the crystal at rev-vdW-DF2's lattice (a = 3.226, c = 7.858 Å), and is 8.4 Å thick, with its lowest 57% of atoms held and Si outermost. In rev-vdW-DF2 it had the lowest surface energy of 19 endings of 9 low-index faces that aren't polar, each in its smallest cell, at chemical potentials midway between those of the film's equilibria with its two neighbouring solids. In rev-vdW-DF2's tests of this slab with Cl, CO and an adatom, a finer k-mesh than the energies' moved an energy of adsorption by up to 0.005 eV (0.3%), a wider cell (where the site was the same) by 0.04 eV (2.4%), and more held layers by 0.09 eV (5.5%), where the percentages are of those energies' mean size. Its outer atoms shift off their symmetric places, in patterns that lie within 0.02 eV a cell of one another. The film is taken to be this form of the crystal, though it may grow in another, or be amorphous.", "method": "Plane-wave PAW DFT in our DFT code. rev-vdW-DF2 made the structures and vibrations, from starts that learned potentials proposed, and r²SCAN+rVV10, optB88-vdW and RPBE are single points on those structures. optB88-vdW is close kin to rev-vdW-DF2, so their agreement shows little. RPBE has no dispersion, so it binds large fragments too weakly, to the slab and to each other. A star marks what is adsorbed. Energies are electronic, with no zero-point energy unless they say so. PET-MAD ran with D3 dispersion. The slab is W24Si60, with its lowest 48 atoms held, in a cell of 1.24 nm² by 25 Å, with a dipole correction. Its k-mesh is 2×2 shifted for structures and 3×3 for energies, which are extrapolated from a Gaussian smearing of 0.2 eV. Each energy had a search for lower electronic states. rev-vdW-DF2's also tested for a magnet, and the other methods have spin only where it found one. In a bond or a structure the slab's atoms are marked (s) and the layer's (l), and z is from the slab's highest atom under the layer alone. Atoms count as bonded within 1.22 times the sum of their covalent radii plus 0.1 Å, and hollows of different stacking aren't told apart. Wavenumbers are with the slab held still, so by the reduced mass the stretch of a bond to one of its atoms is too low, by up to about half where that atom is much the lighter. The layer is held still too, so the stretch of a heavy atom's bond to one of its light atoms can be several times too low. The layer's copies are spectators, and whatever the equation names is added to them. Every structure has that same count, which stay whole on the slab but are arranged anew, and its energy is taken against the layer alone, as its own search arranged it, which needn't be the lowest way. What is added can squeeze the spectators into the rest of a small cell, which can cost more than on a wide face at this coverage. Only a metal atom that is added, bare or in a complex, may bond to spectators, and not if one of its ligands is their like. Any other bond to one counts as another species, and so as another step. Whether such a layer would form, or last at a process's temperature, isn't tested here. Each reactant and product is at its lowest found, in a cell of its own with the whole layer.", "the_layer_alone_in_rev-vdW-DF2": {"copies_by_their_bonds": {"C to 1 Si": 6}}, "search": "The learned potential PET-MAD began 18 scans and 40 guesses with the bonds half made, tried tops in 64 further arrangements of the spectators, and refined the lowest. DFT tried 3 of its lowest paths, and a lower one may exist. Moves between sites, of the spectators too, are taken to be faster than the step.", "known_errors": ["Against 15 barriers of small molecules on Ru, Rh, Ir and NiAl, derived from measurements (three are those of functionals that match molecular beams, one of them RPBE), the mean absolute error was 0.41 eV (46% of the mean size) in rev-vdW-DF2, 0.50 (55%) in r²SCAN+rVV10, 0.35 (39%) in optB88-vdW and 0.16 (18%) in RPBE. On average rev-vdW-DF2 put the 7 from the gas 0.56 eV (77%) too low, the 5 splittings on the surface 0.29 eV (31%) too low and the 3 recombinations 0.28 eV (22%) too high. In rev-vdW-DF2, 29 differences between them of over 0.2 eV (0.87 on average) were 58% off, and 86% had the right sign. So rev-vdW-DF2 missed our pass mark (0.2 eV and 25%, with differences under 50% off and 85% right in sign). RPBE met it. Trends between faces are barely tested. No measured case had a halogen, a precursor or a large ligand, or was on Mo or a silicide.", "That check is of clean faces. Among spectators only two values were checked, water's binding among O on Ru and CO's barrier to burning among O on Rh (with 0.44 of a layer, against the measured 0.5), and the mean absolute error was 0.18 eV (20% of the mean size) in rev-vdW-DF2, 0.33 (37%) in r²SCAN+rVV10, 0.18 (21%) in optB88-vdW and 0.27 (30%) in RPBE. These are too few for a pass.", "A lower arrangement may exist. A fragment that is no step's reactant has seldom had such a start.", "Of 161 random states and tops on covered faces, a search twice as long from another seed found one lower by over 0.1 eV for 29 (18%), by 1.12 eV at most, and only a higher one for 25. It found one for 1 of the 2 that had none.", "In 14 random cases with no spin in the narrower cells, VASP's r²SCAN+rVV10 gave the saddles' heights over their two ends within 0.008 eV of this program's on average (1.0% of their mean size), and 0.04 eV at worst."], "outcome": "The top is a saddle that was converged on DFT's forces, with a negative curvature along its mode. DFT relaxations from its two sides gave the structures before and after it. Those could stop at 0.05 eV/Å, so either may be a shelf and no true minimum.", "top_above_the_reactants_eV": {"covered": {"rev-vdW-DF2": 0.5, "r²SCAN+rVV10": 0.44, "optB88-vdW": 0.57, "RPBE": 0.64, "range": "0.20 eV, 37% of their mean size (0.13 eV without RPBE)"}, "clean": {"rev-vdW-DF2": 1.54, "r²SCAN+rVV10": 1.56, "optB88-vdW": 1.62, "RPBE": 1.78}}, "top_above_the_products_eV": {"covered": {"rev-vdW-DF2": 0.83, "r²SCAN+rVV10": 0.93, "optB88-vdW": 0.78, "RPBE": 0.79, "range": "0.15 eV, 18% of their mean size (0.15 eV without RPBE)"}, "clean": {"rev-vdW-DF2": 1.13, "r²SCAN+rVV10": 1.22, "optB88-vdW": 1.2, "RPBE": 1.21}}, "reaction_energy_eV": {"covered": {"rev-vdW-DF2": -0.34, "r²SCAN+rVV10": -0.49, "optB88-vdW": -0.21, "RPBE": -0.14, "range": "0.35 eV, 119% of their mean size (0.28 eV without RPBE)", "signs": "agree"}, "clean": {"rev-vdW-DF2": 0.41, "r²SCAN+rVV10": 0.34, "optB88-vdW": 0.42, "RPBE": 0.57}}, "rise_of_the_top_from_the_clean_face_eV": {"rev-vdW-DF2": 0.29, "r²SCAN+rVV10": 0.38, "optB88-vdW": 0.22, "RPBE": 0.51, "range": "0.29 eV, 83% of their mean size (0.16 eV without RPBE)", "signs": "agree"}, "rates": {"about": "By transition-state theory, at kT/h over the highest in free energy of the top and the two sides, with no tunnelling, diffusion or count of equivalent paths. Where two fragments meet, a constant is per site, and is to be multiplied by both coverages. The adsorbate's atoms vibrate harmonically on a rigid slab, with imaginary modes and those under 50 cm⁻¹ raised to that, which understates the entropy of what is loosely bound. They leave out the layer's own vibrations and the entropy of its arrangements.", "°C": [200, 300, 400], "forward": {"rev-vdW-DF2_zero_point_change_to_the_top_eV": -0.15, "rev-vdW-DF2_prefactor_over_the_top_at_300_°C_per_s": "3.5e+12", "log10_rate_constant_per_s": {"rev-vdW-DF2": [8.9, 9.5, 10.0], "r²SCAN+rVV10": [9.5, 10.0, 10.4], "optB88-vdW": [8.1, 8.9, 9.5], "RPBE": [7.3, 8.2, 8.9], "range": [2.2, 1.8, 1.5], "range_without_RPBE": [1.4, 1.1, 0.9]}}, "backward": {"rev-vdW-DF2_zero_point_change_to_the_top_eV": 0.0, "rev-vdW-DF2_prefactor_over_the_top_at_300_°C_per_s": "1.1e+13", "log10_rate_constant_per_s": {"rev-vdW-DF2": [4.1, 5.7, 6.8], "r²SCAN+rVV10": [3.0, 4.8, 6.1], "optB88-vdW": [4.6, 6.1, 7.2], "RPBE": [4.5, 6.1, 7.1], "range": [1.6, 1.3, 1.1], "range_without_RPBE": [1.6, 1.3, 1.1]}}}, "in_rev-vdW-DF2": {"apart": {"CH3*": "C to 1 Si", "CH2*": "C to 2 Si and 1 W; H to 1 W", "H*": "H to 1 W"}, "along_the_path": {"before": {"eV_against_the_top_on_the_structures_mesh": -0.51, "parting_C1–H3_Å": 1.14, "bonded": "C to 1 Si; H to 1 W"}, "top": {"eV_against_the_top_on_the_structures_mesh": 0.0, "parting_C1–H3_Å": 1.56, "bonded": "C to 1 Si and 1 W; H to 1 Si and 1 W"}, "after": {"eV_against_the_top_on_the_structures_mesh": -0.13, "parting_C1–H3_Å": 2.0, "bonded": "C to 1 Si and 1 W; H to 1 Si and 1 W"}}, "at_the_top": {"bonds_to_the_slab_Å": {"C1–Si(s)": [1.9], "C1–W(s)": [2.39], "H3–W(s)": [1.79], "H3–Si(s)": [1.88]}, "own_bonds_Å": {"C1–H2": 1.11, "C1–H4": 1.1}, "bader_charge_e": -1.1, "bader_charges_e": {"C1": -0.94, "H2": 0.01, "H3": -0.19, "H4": 0.03}, "work_function_eV": {"the_layer_alone": 4.12, "with_it": 4.02}, "wavenumbers_cm-1": "782i 237 409 551 572 650 883 980 1330 1659 2899 2949", "to_the_nearest_spectators_Å": ["H4–H(l) 2.52", "C1–C(l) 3.00", "H2–H(l) 3.02"], "structure_Å": "C1 0.00 0.00 0.72; H2 -0.43 0.73 1.43; H3 -0.70 0.80 -0.43; H4 0.97 -0.33 1.14; W(s) 0.85 0.91 -1.32; Si(s) -1.11 -1.54 0.62; Si(s) -1.65 1.66 -1.80; H(l) 1.89 1.70 2.33; C(l) -1.34 -2.07 2.43; H(l) -2.88 2.27 2.29"}}, "doubts": ["Some of these results are doubtful; see the notes after them."], "notes_on_the_results": {"doubts": ["CH2* on the clean face moves distant atoms of the slab by up to 0.41 Å, so its energy may include a change of the face itself.", "The top, with the layer, moves an atom of the slab by about 1.19 Å, so it doesn't simply lie on the face as that was cut.", "The clean face's top moves distant atoms of the slab by up to 0.48 Å, so its energy may include a change of the face itself."]}, "run_times": ["a search for a fragment's layers with the learned potential PET-MAD (156 atoms): 7,983 s on 16 vCPUs (AMD EPYC).", "anneals by molecular dynamics, and relaxations with a learned potential, and not DFT (108 atoms): 103 s on one shared H100.", "relaxations with a learned potential, and not DFT (108 atoms): 1 s on one shared H100.", "rev-vdW-DF2 relaxation of a slab in our DFT code, 2 runs (108 atoms): 119 to 131 s each on 16 vCPUs (AMD EPYC).", "rev-vdW-DF2 single point on a slab in our DFT code, with a search for lower electronic states, 3 runs (108 to 112 atoms): 27 to 310 s each on 16 vCPUs (AMD EPYC).", "a search for a fragment's poses with the learned potential PET-MAD (88 atoms): 124 s on 16 vCPUs (AMD EPYC).", "a search for a step's saddles with the learned potential PET-MAD, 2 runs (88 to 112 atoms): 1,003 to 1,578 s each on 16 vCPUs (AMD EPYC, Intel Xeon).", "a search for a fragment's poses among spectators with the learned potential PET-MAD (112 atoms): 323 s on 16 vCPUs (AMD EPYC).", "rev-vdW-DF2 search for a saddle and its ends in our DFT code, with the learned potential PET-MAD choosing the steps (112 atoms): 617 s on 16 vCPUs (AMD EPYC).", "r²SCAN+rVV10 single point on a slab in our DFT code, with a search for lower electronic states, 2 runs (108 to 112 atoms): 169 to 174 s each on 16 vCPUs (AMD EPYC, Intel Xeon).", "optB88-vdW single point on a slab in our DFT code, with a search for lower electronic states, 2 runs (108 to 112 atoms): 36 to 63 s each on 16 vCPUs (AMD EPYC).", "RPBE single point on a slab in our DFT code, with a search for lower electronic states, 2 runs (108 to 112 atoms): 45 to 73 s each on 16 vCPUs (AMD EPYC, Intel Xeon).", "rev-vdW-DF2 force constants of an adsorbate by finite differences in our DFT code (112 atoms): 281 s on 16 vCPUs (AMD EPYC)."]}